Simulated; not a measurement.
{"material": "amorphous As₃₆Te₆₄", "family": "selector and phase-change alloys", "design": {"base": "Te", "second": "As", "second_percent": 36, "third": null, "third_percent": 0, "fourth": null, "fourth_percent": 0}, "nominal_atomic_percent": {"As": 36.0, "Te": 64.0}, "method": "One cell of this glass, which learned potentials quenched from the melt and DFT then relaxed. One cell's values scatter about the glass's. The melts were cooled under a load, which was chosen to bring six trial glasses near their measured densities. So fast a quench leaves more disorder than a real glass has, and the composition may really crystallise or unmix. VASP then calculated the cells in r²SCAN+rVV10 at one k-point, without spin. A cell counts as relaxed if no force is over 0.15 eV/Å. A learned potential proposes how the ions follow a strain or a field, and directions in which it slides are pinned. That can leave one cell's modulus a fifth too high. The moduli are Voigt's averages, an upper bound. Neighbours are counted within 0.4 Å of the sum of their covalent radii but not across four-membered rings, and their means are over the atoms. The mean bond length averages each kind of bond's median. The formation energy is from the elements' crystals and molecules, whose runs had their own cutoff and k-meshes, with no correction. The electrons' responses are plain r²SCAN's. The spectrum is of independent electrons on a finer mesh, with the empty bands raised by HSE06's shift. Tauc's line is fitted where α is 100,000 to 400,000 per cm. The index is at 1550 nm, from that spectrum alone. The index leaves out the defects' absorption, below the Tauc gap or under 0.25 eV in r²SCAN. A nearly gapless cell's index can be a fifth from the others'.", "check_against_measurements": {"summary": "Against measurements on chalcogenide films and glasses, this method's mean error, and its root-mean-square error in a change, were: density 3% low and 4% (32 cases, and 1 with no value); Young's modulus 14% low and 20% (32 cases); index 7% high and 11% (18 cases); dielectric constant κ 4% high and 24% (8 cases, and 2 with no value); Tauc gap 22% low and 29% (27 cases). Over amorphous materials of all sorts, they were 1% high and 2% for 50 bond lengths, and 1% high and 13% for 53 coordination numbers. Between like materials the Tauc gap did no better than predicting no change. There were too few cases to judge dielectric constant κ. No formation energy or thermal conductivity was compared.", "properties": {"density": {"bar": "met", "least_change_taken_as_resolved": "10%"}, "Young's modulus": {"bar": "missed, with an error in a change of 20%, against a bar of 13% and 44% for predicting no change", "least_change_taken_as_resolved": "22%"}, "refractive index": {"bar": "missed, with an error in a change of 11%, against a bar of 3.5% and 22% for predicting no change", "least_change_taken_as_resolved": "13%"}, "mean bond length": {"bar": "missed, with an error in a change of 2.7% among films, against a bar of 2% and 22% for predicting no change", "least_change_taken_as_resolved": "4%"}, "mean coordination number": {"bar": "missed, with an error in a change of 13% (15% among films), against a bar of 10% and 69% for predicting no change", "least_change_taken_as_resolved": "17%"}}, "failed": {"Tauc gap, between like materials": "an error in a change of 29%, against a bar of 9% and 24% for predicting no change"}}, "atoms_in_the_cell": {"As": 36, "Te": 64}, "density_g_per_cm3": 5.53, "youngs_modulus_gpa": 19.747, "mean_coordination": 2.48, "mean_bond_length_angstrom": 2.703, "formation_energy_ev_per_atom": 0.127, "bulk_modulus_gpa": 18.513, "shear_modulus_gpa": 7.467, "failures": [], "structure_from_the_learned_potential": {"cubic_cell_side_angstrom": 14.664, "positions_angstrom": {"As": [[5.101, 0.402, 13.348], [11.984, 13.685, 6.106], [13.723, 9.476, 13.678], [1.985, 6.752, 5.563], [7.656, 2.311, 4.096], [12.925, 5.849, 12.548], [10.619, 14.323, 4.096], [6.766, 8.606, 11.331], [5.188, 0.792, 10.918], [5.163, 2.854, 13.699], [7.913, 5.028, 6.708], [14.243, 6.256, 5.2], [8.24, 7.864, 4.303], [5.7, 7.987, 4.198], [12.302, 11.307, 11.416], [14.319, 4.357, 3.595], [14.127, 10.044, 4.453], [13.745, 7.824, 3.41], [1.378, 9.954, 12.849], [5.211, 13.695, 2.068], [8.423, 7.458, 6.736], [2.889, 4.488, 4.856], [7.774, 2.153, 1.64], [11.321, 10.939, 1.59], [13.279, 13.165, 12.744], [5.767, 14.057, 4.482], [0.333, 5.23, 11.309], [6.968, 2.553, 10.716], [2.019, 10.376, 4.096], [5.4, 5.553, 3.901], [11.235, 7.857, 3.902], [2.29, 9.675, 6.472], [7.797, 4.827, 4.166], [10.083, 2.057, 4.5], [7.577, 2.865, 13.109], [1.661, 7.705, 11.786]], "Te": [[8.292, 10.524, 4.2], [8.733, 13.434, 6.837], [1.877, 5.788, 8.168], [9.579, 1.894, 7.081], [11.085, 1.82, 0.918], [5.157, 2.457, 1.634], [5.229, 8.386, 6.74], [0.937, 1.305, 1.279], [2.371, 13.802, 2.811], [0.698, 11.177, 10.637], [6.602, 13.965, 8.537], [11.026, 6.894, 6.851], [2.721, 13.141, 10.772], [8.466, 5.5, 9.907], [8.293, 5.404, 1.2], [12.882, 0.249, 2.841], [13.722, 2.916, 14.313], [13.949, 10.994, 1.192], [14.298, 9.74, 7.054], [10.986, 13.849, 13.802], [7.965, 14.042, 1.558], [8.342, 5.386, 12.924], [9.933, 8.335, 11.367], [3.506, 6.617, 13.3], [14.368, 13.609, 4.968], [7.797, 10.118, 1.379], [4.458, 11.622, 12.372], [5.72, 2.166, 7.322], [13.98, 3.608, 9.489], [11.326, 3.968, 10.107], [14.344, 7.047, 14.484], [5.501, 6.269, 1.384], [2.96, 8.058, 9.426], [5.207, 11.632, 5.55], [7.668, 14.193, 13.408], [11.181, 4.617, 1.436], [3.026, 12.135, 7.192], [8.683, 0.57, 10.33], [5.589, 10.538, 10.003], [5.321, 4.992, 7.173], [3.599, 0.832, 4.753], [0.711, 2.936, 5.537], [11.592, 12.711, 9.322], [1.726, 0.111, 13.462], [10.635, 8.414, 1.239], [11.111, 10.296, 7.935], [3.081, 2.328, 10.558], [13.349, 0.414, 10.827], [8.387, 10.636, 7.365], [10.789, 1.928, 11.998], [1.524, 3.901, 13.242], [2.358, 8.145, 2.887], [11.064, 5.193, 4.305], [10.079, 10.836, 12.755], [12.616, 7.786, 10.78], [2.009, 4.762, 2.389], [12.284, 1.352, 7.302], [5.846, 6.502, 10.011], [2.359, 12.383, 14.639], [2.879, 1.246, 8.006], [11.463, 10.878, 4.269], [0.422, 14.24, 8.66], [5.156, 11.069, 1.736], [5.492, 8.571, 13.625]]}}, "structure_relaxed_by_dft": {"cubic_cell_side_angstrom": 14.83, "positions_angstrom": {"As": [[5.14, 0.173, 13.585], [11.939, 13.89, 5.999], [13.684, 9.449, 13.648], [2.092, 6.869, 5.651], [7.691, 2.339, 4.217], [13.124, 5.732, 12.718], [10.852, 0.178, 4.03], [6.567, 8.883, 11.421], [5.25, 0.446, 11.13], [5.329, 2.634, 13.866], [7.828, 5.03, 6.512], [14.506, 6.605, 5.223], [8.511, 7.975, 4.392], [6.002, 8.15, 4.138], [12.317, 11.289, 11.718], [14.454, 4.588, 3.773], [14.511, 10.278, 4.234], [14.185, 8.005, 3.223], [1.155, 10.089, 12.766], [5.29, 13.806, 2.152], [8.528, 7.425, 6.824], [2.913, 4.574, 4.937], [8.05, 1.971, 1.781], [11.491, 11.069, 1.582], [13.319, 13.147, 13.124], [5.852, 14.479, 4.535], [0.24, 5.314, 11.18], [7.043, 2.197, 10.864], [2.326, 10.487, 4.027], [5.457, 5.769, 3.608], [11.673, 8.064, 3.742], [2.476, 9.75, 6.427], [7.721, 4.842, 4.014], [10.084, 2.354, 4.917], [7.72, 2.635, 13.231], [1.523, 7.812, 11.821]], "Te": [[8.58, 10.628, 4.372], [8.936, 13.566, 6.99], [1.718, 6.017, 8.149], [9.665, 1.799, 7.437], [11.748, 2.087, 0.881], [5.478, 2.485, 1.638], [5.364, 8.423, 6.637], [1.339, 1.506, 1.538], [2.558, 13.861, 2.806], [0.471, 11.062, 10.445], [6.686, 13.9, 8.591], [11.025, 6.579, 7.02], [1.628, 13.643, 10.857], [8.364, 5.75, 9.996], [8.612, 5.407, 1.037], [13.168, 1.079, 3.158], [14.552, 3.231, 14.548], [14.078, 11.079, 0.945], [14.621, 9.938, 6.83], [11.201, 13.903, 14.459], [8.146, 14.08, 1.704], [8.41, 5.183, 12.885], [9.881, 8.343, 11.635], [3.407, 6.885, 13.407], [14.454, 13.845, 5.165], [7.94, 10.27, 1.592], [4.183, 11.799, 12.346], [5.75, 2.278, 7.555], [13.813, 3.602, 9.558], [11.285, 3.795, 10.594], [14.499, 7.099, 14.55], [5.649, 6.339, 1.059], [2.882, 8.291, 9.49], [5.531, 12.237, 5.979], [7.68, 14.091, 13.69], [11.411, 4.859, 1.302], [3.032, 12.248, 7.236], [8.591, 0.069, 10.548], [5.302, 10.625, 9.946], [5.309, 5.074, 7.23], [3.613, 0.968, 4.798], [0.737, 3.189, 5.74], [11.791, 12.775, 9.598], [1.25, 14.818, 13.993], [10.813, 8.503, 1.282], [11.406, 10.353, 8.084], [2.983, 1.728, 10.7], [13.2, 0.26, 11.268], [8.724, 10.697, 7.59], [10.978, 1.538, 12.446], [1.927, 4.176, 12.941], [2.59, 8.433, 2.593], [11.297, 5.484, 4.386], [10.052, 10.827, 13.039], [12.532, 7.711, 11.03], [1.956, 4.832, 2.494], [12.429, 1.025, 7.724], [5.701, 6.663, 10.145], [2.438, 12.494, 0.11], [3.081, 1.212, 7.832], [11.811, 11.08, 4.26], [0.361, 14.213, 7.906], [5.309, 11.149, 2.271], [5.171, 9.366, 13.681]]}}, "run_times": ["melt and quench on a learned NEP in LAMMPS, and an anneal on PET-MAD-S 1.6, 6 runs (100 atoms): 702 to 1,044 s each on 4 vCPUs (AMD EPYC, Intel Xeon).", "r²SCAN+rVV10 relaxation in VASP, 6 runs (100 atoms): 787 to 3,357 s each on 16 vCPUs (AMD EPYC, Intel Xeon).", "a step, with no result, 4 runs: 72 to 11,800 s each on 16 vCPUs (AMD EPYC, Intel Xeon).", "r²SCAN+rVV10 elastic constants in VASP, 6 runs (100 atoms): 1,060 to 2,165 s each on 16 vCPUs (AMD EPYC).", "HSE06 levels in VASP, 4 runs (100 atoms): 165 to 274 s each on 16 vCPUs (AMD EPYC, Intel Xeon).", "r²SCAN optical spectrum in VASP, 4 runs (100 atoms): 410 to 844 s each on 16 vCPUs (AMD EPYC, Intel Xeon)."]}